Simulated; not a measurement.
{"series": "Crystals of M3(CO)12", "what_changes": "the metal M, or the crystal's form", "about": "These values are gathered from the members' own records, and the series may have further members that aren't given here. A pair of members is compared in the methods that have both. The methods disagree on it if two put it in opposite orders, each by more than any stated margin, and it's otherwise too close to tell if one is within that margin. Signs are counted likewise. A percentage is null where the mean size is within the margin. Agreement between methods doesn't show that they're right.", "quantities": [{"quantity": "the static energy of sublimation, in kJ/mol", "methods_and_checks": ["Plane-wave PAW DFT in VASP 6.6.1, at 520 eV, without spin–orbit coupling. rev-vdW-DF2 relaxed the crystal, with its cell and in its starting symmetry unless a mode at Γ proved clearly unstable, and the free molecule. r²SCAN-D4, r²SCAN+rVV10 and, in all but the dearest crystals, PBE0-D4 are single points on those structures. The compound is taken to stay this crystal and to evaporate whole: melting, other crystal forms, the loss of a ligand and decomposition weren't calculated, so a value doesn't show that it can be sublimed. In a check against measurements, rev-vdW-DF2 met our marks for enthalpies and temperatures, but missed our mark for changes between like compounds. They're mostly halides, carbonyls, cyclopentadienyls and β-diketonates, with no amide or alkoxide. Some vibrations, single points and gases' shapes were redone after its first scores. On 69 measured crystals the enthalpy's mean error was 13% in rev-vdW-DF2, 13% in r²SCAN-D4, 19% in r²SCAN+rVV10 and 11% in PBE0-D4, with biases of +8%, +3%, +17% and +3%. Part of that is the measurements', as two of one compound differ by 13% on average, in the 39 that have several. In rev-vdW-DF2 the change between 92 like pairs was off by 14 kJ/mol (81% of its mean size), with the right sign in 40 of the 53 changes of 10 kJ/mol or more. On 29, the kelvins at which a measured pressure is reached were off by 8%, 12%, 8% and 12%, in that order of methods, and the pressures by a mean 1.0, 1.6, 1.0 and 1.7 powers of ten. For the 16 metal-organics, hypothetical packings included, log10 of the calculated pressure over the measured one averaged +1.2, +1.9, +0.1 and +2.4, and 9 M(acac)3's entropies of sublimation were 12 to 20% too high, which r²SCAN+rVV10's high enthalpies offset. Hypothetical packings were off by 24% in 25 enthalpies and 15% in 6 temperatures, in rev-vdW-DF2. The worst temperature, ZrBr4's, was off by -44%."], "members": [{"member": "Ru3(CO)12 in P2_1/c, COD 1507140", "rev-vdW-DF2": 110.0, "r²SCAN-D4": 117.9, "r²SCAN+rVV10": 133.7, "PBE0-D4": 119.1}, {"member": "Os3(CO)12 in P2_1/c, COD 4343647", "rev-vdW-DF2": 118.2, "r²SCAN-D4": 125.8, "r²SCAN+rVV10": 142.8, "PBE0-D4": 128.8}], "agreement": {"margin": 2.0, "all methods": {"on_each_member's_sign": {"agree": 2, "disagree": 0}, "on_each_pair's_order": {"agree": 1, "disagree": 0}}, "r²SCAN-D4 against rev-vdW-DF2": {"on_each_member's_sign": {"agree": 2, "disagree": 0}, "on_each_pair's_order": {"agree": 1, "disagree": 0}, "mean_difference": 7.75, "mean_absolute_difference_as_percent_of_the_mean_size": 6.8, "mean_absolute_difference_in_changes_between_members_as_percent_of_their_mean_size": 3.7}, "r²SCAN+rVV10 against rev-vdW-DF2": {"on_each_member's_sign": {"agree": 2, "disagree": 0}, "on_each_pair's_order": {"agree": 1, "disagree": 0}, "mean_difference": 24.1, "mean_absolute_difference_as_percent_of_the_mean_size": 21.2, "mean_absolute_difference_in_changes_between_members_as_percent_of_their_mean_size": 11.0}, "PBE0-D4 against rev-vdW-DF2": {"on_each_member's_sign": {"agree": 2, "disagree": 0}, "on_each_pair's_order": {"agree": 1, "disagree": 0}, "mean_difference": 9.85, "mean_absolute_difference_as_percent_of_the_mean_size": 8.6, "mean_absolute_difference_in_changes_between_members_as_percent_of_their_mean_size": 18.3}}}, {"quantity": "the temperature at which the crystal's vapour pressure is 133 Pa, in K", "methods_and_checks": ["Plane-wave PAW DFT in VASP 6.6.1, at 520 eV, without spin–orbit coupling. rev-vdW-DF2 relaxed the crystal, with its cell and in its starting symmetry unless a mode at Γ proved clearly unstable, and the free molecule. r²SCAN-D4, r²SCAN+rVV10 and, in all but the dearest crystals, PBE0-D4 are single points on those structures. The compound is taken to stay this crystal and to evaporate whole: melting, other crystal forms, the loss of a ligand and decomposition weren't calculated, so a value doesn't show that it can be sublimed. Every method shares rev-vdW-DF2's harmonic vibrations. The crystal has no thermal expansion or disorder, which overstates the entropy of sublimation and the pressure. The gas is ideal, with one conformer and any mirror image. Above its melting point the real pressure is the liquid's, which is lower. In a check against measurements, rev-vdW-DF2 met our marks for enthalpies and temperatures, but missed our mark for changes between like compounds. They're mostly halides, carbonyls, cyclopentadienyls and β-diketonates, with no amide or alkoxide. Some vibrations, single points and gases' shapes were redone after its first scores. On 69 measured crystals the enthalpy's mean error was 13% in rev-vdW-DF2, 13% in r²SCAN-D4, 19% in r²SCAN+rVV10 and 11% in PBE0-D4, with biases of +8%, +3%, +17% and +3%. Part of that is the measurements', as two of one compound differ by 13% on average, in the 39 that have several. In rev-vdW-DF2 the change between 92 like pairs was off by 14 kJ/mol (81% of its mean size), with the right sign in 40 of the 53 changes of 10 kJ/mol or more. On 29, the kelvins at which a measured pressure is reached were off by 8%, 12%, 8% and 12%, in that order of methods, and the pressures by a mean 1.0, 1.6, 1.0 and 1.7 powers of ten. For the 16 metal-organics, hypothetical packings included, log10 of the calculated pressure over the measured one averaged +1.2, +1.9, +0.1 and +2.4, and 9 M(acac)3's entropies of sublimation were 12 to 20% too high, which r²SCAN+rVV10's high enthalpies offset. Hypothetical packings were off by 24% in 25 enthalpies and 15% in 6 temperatures, in rev-vdW-DF2. The worst temperature, ZrBr4's, was off by -44%."], "members": [{"member": "Ru3(CO)12 in P2_1/c, COD 1507140", "rev-vdW-DF2": 321.0, "r²SCAN-D4": 346.0, "r²SCAN+rVV10": 395.0, "PBE0-D4": 350.0}, {"member": "Os3(CO)12 in P2_1/c, COD 4343647", "rev-vdW-DF2": 354.0, "r²SCAN-D4": 378.0, "r²SCAN+rVV10": 432.0, "PBE0-D4": 388.0}], "agreement": {"margin": 5.0, "all methods": {"on_each_member's_sign": {"agree": 2, "disagree": 0}, "on_each_pair's_order": {"agree": 1, "disagree": 0}}, "r²SCAN-D4 against rev-vdW-DF2": {"on_each_member's_sign": {"agree": 2, "disagree": 0}, "on_each_pair's_order": {"agree": 1, "disagree": 0}, "mean_difference": 24.5, "mean_absolute_difference_as_percent_of_the_mean_size": 7.3, "mean_absolute_difference_in_changes_between_members_as_percent_of_their_mean_size": 3.0}, "r²SCAN+rVV10 against rev-vdW-DF2": {"on_each_member's_sign": {"agree": 2, "disagree": 0}, "on_each_pair's_order": {"agree": 1, "disagree": 0}, "mean_difference": 76.0, "mean_absolute_difference_as_percent_of_the_mean_size": 22.5, "mean_absolute_difference_in_changes_between_members_as_percent_of_their_mean_size": 12.1}, "PBE0-D4 against rev-vdW-DF2": {"on_each_member's_sign": {"agree": 2, "disagree": 0}, "on_each_pair's_order": {"agree": 1, "disagree": 0}, "mean_difference": 31.5, "mean_absolute_difference_as_percent_of_the_mean_size": 9.3, "mean_absolute_difference_in_changes_between_members_as_percent_of_their_mean_size": 15.2}}}]}